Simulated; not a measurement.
{"formula": "UMn2", "space_group": "Fd-3m", "property": "plasma frequency and Fermi velocity", "method": {"name": "r²SCAN", "program": "The DFT code and BoltzTraP2 26.3.1", "known_error": "In our tests on 28 metals, its plasma frequencies missed the measured ones by 13% in the median and were mostly too high, most of all in the magnets Fe and FeSn, at 1.7 and 2.6 times the measured."}, "notes": ["BoltzTraP2 interpolated the bands from 84 irreducible k-points. The sums over the Fermi surface are at 300 K, without spin–orbit coupling. The plasma frequency is Drude's, unscreened. All electrons are taken to have one mean free path λ, which isn't calculated. Correlations that make electrons heavier are left out.", "In reality an actinide's 5f bands are much changed by spin–orbit coupling and by correlation, which are left out, so these figures are only a rough guide wherever those bands reach the Fermi level.", "These are the figures of the magnetic order that is given, and can change much with that order.", "The remaining notes are on the crystal's structure and ground state.", "A partly filled 5f shell has several states in r²SCAN, and a calculation can end in one that is up to 0.1 eV per atom above the lowest, with another gap and another ranking of the magnetic orders. In our tests, r²SCAN's volumes for metals with moments on uranium ran from 4% too small to 7% too large.", "DFT can miss strong correlation in the 5f bands of uranium, so the real states at the Fermi level may be quite different.", "r²SCAN can give a metal moments that are too large, or that the real one lacks, and can choose the wrong order.", "r²SCAN's large moments on Mn made several metals' volumes over 5% too large in our tests."], "caution": "The crystal's structure or ground state is in some doubt; see the notes after the results.", "values": {"plasma_frequency_eV": 2.89, "rms_fermi_velocity_1e5_m_per_s": 2.24, "resistivity_times_mean_free_path_1e-16_ohm_m2": 14.8, "spin_polarisation_of_current_percent": -7}, "structure": {"origin_choice": 2, "cell": {"a": 7.31}, "sites": [["U", "8a", 0.125, 0.125, 0.125], ["Mn", "16d", 0.5, 0.5, 0.5]], "relaxed_in": "r²SCAN", "starting_structure": "a measured one from the Crystallography Open Database"}, "ground_state": {"method": "r²SCAN", "program": "dft", "energy_above_hull_meV_per_atom": 121, "magnetic_order": "ferrimagnetic"}, "notes_on_the_results": {"notes": ["The mean plasma frequency is 1.97 eV for the majority spin and 2.11 eV for the minority spin, which add in squares. In these sums the two spins have 0.22 and 0.82 states per eV and atom, with root-mean-square velocities of 3.33 and 1.84 × 10⁵ m/s. With one relaxation time, the current's spin polarisation is 7%, in favour of the minority spin.", "The remaining notes are on the crystal's structure and ground state.", "Its volume ends 8% larger than in the measured structure from which it began, which is beyond the usual error.", "The crystal's relaxation began in space group Imma with 6 atoms in the primitive cell, and ended within 0.03 Å of the higher symmetry of space group Fd-3m.", "The ground state's moments on uranium are the spins alone, without the orbital moments that spin–orbit coupling brings. The real moments on uranium, and their order, may be quite different, and in many such metals they vanish."]}, "run_times": {"this_property": ["r²SCAN single point with band energies, 2 runs (6 atoms, 1,024 k-points, spin-polarised): 29 s (bands at 35 k-points) and 36 s (bands at 84 k-points) on 4 vCPUs (AMD EPYC).", "r²SCAN single point with band energies (6 atoms, 1,024 k-points, bands at 320 k-points, spin-polarised): 20 s on 16 vCPUs (AMD EPYC).", "BoltzTraP2, band interpolation and Boltzmann transport, 2 runs (6 atoms, 20 bands): 9 s (35 irreducible k-points) and 11 s (84 irreducible k-points) on 4 vCPUs (AMD EPYC).", "Together these used 11 vCPU-minutes."]}}